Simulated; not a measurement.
{"formula": "Cs5P2I", "space_group": "I4/mcm", "property": "Bader charges", "method": {"name": "r²SCAN+rVV10, with Bader's analysis of the density", "program": "our DFT code", "known_error": "In our tests on over 100 crystals, our DFT code's and VASP's mean charges of an element differed by 0.01 e in the median, and by about 0.3 e at most, in perchlorates, where our DFT code's match a calculation with all the electrons."}, "notes": ["A Bader charge is not an oxidation state: in a salt it's usually smaller, and in an alloy it also counts how the atoms share the space.", "Our own script averages the atoms' charges, and gives any maximum of the density on a bond between two like atoms of a non-metal or metalloid to those atoms.", "The values leave out spin–orbit coupling."], "caution": "The crystal's structure or ground state is in some doubt; see the notes after the results.", "values": {"mean_charges_e": {"Cs": 0.68, "P": -1.3, "I": -0.82}, "mean_basin_volumes_Å3": {"Cs": 40.9, "P": 40.0, "I": 56.2}}, "structure": {"cell": {"a": 9.205, "c": 16.582}, "sites": [["Cs", "4c", 0, 0, 0], ["Cs", "16l", 0.1844, 0.6844, 0.1314], ["P", "8h", 0.4116, 0.9116, 0], ["I", "4a", 0, 0, 0.25]], "relaxed_in": "r²SCAN+rVV10", "starting_structure": "a calculated one from the Alexandria database"}, "ground_state": {"method": "r²SCAN+rVV10", "program": "our DFT code", "energy_above_hull_meV_per_atom": 9, "magnetic_order": "none"}, "notes_on_the_results": {"notes": ["The basins leave out 3% of the cell, where the density is under 0.001 electrons per bohr³.", "The remaining notes are on the crystal's structure and ground state.", "In r²SCAN+rVV10, a gap as narrow as this crystal's is often half the real one, or less."]}, "run_times": {"this_property": ["Our DFT code, r²SCAN+rVV10 single point with Bader charges (16 atoms, 75 k-points): 78 s on 4 vCPUs (Intel Xeon)."]}}